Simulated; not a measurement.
{"formula": "PbV2O6", "space_group": "Pnma", "property": "electric field gradients and quadrupole couplings", "method": {"name": "r²SCAN", "program": "dft", "known_error": "In our tests on 74 crystals, 83 quadrupole couplings of various elements lay typically 10% from the measured ones, and within 25% four times in five, though small ones can be far off."}, "notes": ["The gradients are for atoms at rest. Vzz is the tensor's principal value of largest size. A coupling is the size of eQVzz/h, for the isotope's tabulated quadrupole moment Q (Stone, IAEA, INDC(NDS)-0833, 2021). A site's number counts its element's sites in the structure's order.", "Spin–orbit coupling is left out, which can move the gradients at and beside Pb. In our tests it moved some heavy elements' by next to nothing, and Bi's in Bi₂Se₃ by over half.", "We haven't compared a gradient at Pb with measurement, so the known error doesn't cover it.", "The remaining notes are on the crystal's structure and ground state.", "A real form can lie above another if it is made at high pressure or temperature. DFT can also misrank two forms, as r²SCAN puts rutile above anatase, and hcp Co above bcc.", "In our tests on thirteen oxides of pentavalent V, the gap in r²SCAN was from 13% narrower than the measured one to 30% wider, and more often wider."], "caution": "Some of these results are doubtful; see the notes after them.", "structure": {"cell": {"a": 9.771, "b": 3.628, "c": 12.876}, "sites": [["Pb", "4c", 0.1319, 0.25, 0.1171], ["V", "4c", 0.0052, 0.25, 0.6318], ["V", "4c", 0.2396, 0.25, 0.4053], ["O", "4c", 0.0317, 0.25, 0.4041], ["O", "4c", 0.1726, 0.25, 0.6049], ["O", "4c", 0.2783, 0.25, 0.2842], ["O", "4c", 0.3113, 0.25, 0.928], ["O", "4c", 0.3904, 0.25, 0.4723], ["O", "4c", 0.4811, 0.25, 0.7419]], "relaxed_in": "r²SCAN", "starting_structure": "a calculated one from the Materials Project"}, "values": {"sites": {"Pb": {"Vzz_1e21_V_per_m2": -8.31, "asymmetry": 0.87}, "V1": {"Vzz_1e21_V_per_m2": -6.02, "asymmetry": 0.19, "Vzz_axis": "towards a neighbouring O", "isotope": "51V", "quadrupole_coupling_size_MHz": 7.57, "highest_NQR_line_MHz": 1.62}, "V2": {"Vzz_1e21_V_per_m2": -4.49, "asymmetry": 0.12, "Vzz_axis": "towards a neighbouring O", "isotope": "51V", "quadrupole_coupling_size_MHz": 5.64, "highest_NQR_line_MHz": 1.21}, "O1": {"Vzz_1e21_V_per_m2": 5.11, "asymmetry": 0.53, "isotope": "17O", "quadrupole_coupling_size_MHz": 3.16, "highest_NQR_line_MHz": 0.904}, "O2": {"Vzz_1e21_V_per_m2": -4.12, "asymmetry": 0.58, "isotope": "17O", "quadrupole_coupling_size_MHz": 2.55, "highest_NQR_line_MHz": 0.723}, "O3": {"Vzz_1e21_V_per_m2": -2.05, "asymmetry": 0.27, "isotope": "17O", "quadrupole_coupling_size_MHz": 1.27, "highest_NQR_line_MHz": 0.375}, "O4": {"Vzz_1e21_V_per_m2": -4.97, "asymmetry": 0.9, "isotope": "17O", "quadrupole_coupling_size_MHz": 3.08, "highest_NQR_line_MHz": 0.826}, "O5": {"Vzz_1e21_V_per_m2": 3.11, "asymmetry": 0.57, "isotope": "17O", "quadrupole_coupling_size_MHz": 1.93, "highest_NQR_line_MHz": 0.547}, "O6": {"Vzz_1e21_V_per_m2": -4.01, "asymmetry": 0.06, "isotope": "17O", "quadrupole_coupling_size_MHz": 2.48, "highest_NQR_line_MHz": 0.744}}}, "ground_state": {"method": "r²SCAN", "program": "dft", "energy_above_hull_meV_per_atom": 11, "magnetic_order": "none"}, "notes_on_the_results": {"notes": ["By Löwdin's projections, V1's d orbitals hold 3.21 electrons, and dxy + dx²−y² − (dxz + dyz)/2 − dz² is −0.16, with z along the axis of Vzz; V2's d orbitals hold 3.24 electrons, and dxy + dx²−y² − (dxz + dyz)/2 − dz² is −0.07, with z along the axis of Vzz. These counts move charge from anions to cations, so they compare only between sites with like neighbours, and to about 0.03 electron. A positive imbalance makes Vzz more positive, but uneven p orbitals, which aren't counted, often outweigh it.", "Where the asymmetry is near 1, Vzz's sign and axis say little.", "The remaining notes are on the crystal's structure and ground state.", "Another structure of this formula, one from the Materials Project in space group C2/m, lies 7 meV per atom below the crystal."]}, "run_times": {"this_property": ["r²SCAN single point with electric field gradients (36 atoms, 84 k-points): 17 s on 16 vCPUs (AMD EPYC).", "r²SCAN single point (36 atoms, 84 k-points): 18 s on 16 vCPUs (AMD EPYC).", "Together these used 9.3 vCPU-minutes."]}}